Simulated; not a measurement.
{"formula": "Pd2PtAu6", "space_group": "C2/m", "property": "optical response and colour of a metal", "method": {"name": "r²SCAN", "program": "dft", "known_error": "In our tests on 21 metals, its reflectance near 633 nm missed the measured one by 4 percentage points in the median, but by 19 to 28 in copper, TiN and AuAl₂, and in an earlier test by 38 in VN."}, "notes": ["The spectrum is that of independent particles, without local fields or spin–orbit coupling. The free electrons' damping isn't calculated, but taken as 0.1 eV. The transitions between bands are smeared by 0.1 eV, and their lifetimes, which would smooth peaks and dips, are left out.", "A reflectance is a flat surface's at normal incidence, and the colour is that of its mirror reflection in daylight. They and ε are means over polarisations. The film is free-standing and has that mean ε, and the sunlight is AM1.5G. The sphere is far smaller than the wavelength, and a value for a range is a mean over photon energy.", "r²SCAN puts the filled d bands of Au too high, so any transitions from them begin too low, in a true metal by some tenths of an eV.", "The lowest plasmon is taken as the first energy at which ε₁ rises through zero with an ε₂ under 2, or under 5 if that zero is sharp."], "values": {"unscreened_plasma_energy_of_free_electrons_eV": 6.07, "least_unscreened_plasma_energy_over_polarisations_eV": 5.56, "polarisation_of_plasmon_and_onset": "in the direction in which the crystal conducts best", "lowest_plasmon_eV": null, "interband_onset_eV": null, "reflectance_percent": {"450 nm": 54, "550 nm": 61, "633 nm": 64, "650 nm": 65}, "permittivity_at_633_nm": {"ε1": -9.4, "ε2": 17}, "interband_ε2": {"0.5 eV": 54, "0.75 eV": 33, "1 eV": 27, "1.25 eV": 25, "1.5 eV": 22, "2 eV": 16, "3 eV": 9.3, "5 eV": 5.6}, "plasmonic_quality_−ε1/ε2_at_633_nm": 0.57, "colour_CIELAB": {"L*": 82, "a*": 1, "b*": 6, "C*": 6}, "sunlight_absorbed_by_an_opaque_piece_percent": 33, "daylight_through_a_10_nm_film_percent": 28, "width_of_hyperbolic_range_eV": 0.0, "absorption_of_a_small_sphere_in_water_um2_per_um3": {"400 to 700 nm": 21, "700 to 1350 nm": 4.7}, "mean_interband_ε2_from_800_to_2500_nm": 30}, "structure": {"cell": {"a": 7.532, "b": 4.833, "c": 8.42, "beta": 99.22}, "sites": [["Pd", "4i", 0.3332, 0, 0.5561], ["Pt", "2a", 0, 0, 0], ["Au", "4i", 0.0009, 0, 0.3366], ["Au", "4i", 0.3331, 0, 0.8894], ["Au", "4i", 0.3331, 0, 0.227]], "relaxed_in": "r²SCAN", "starting_structure": "a calculated one from the Alexandria database"}, "ground_state": {"method": "r²SCAN", "program": "dft", "energy_above_hull_meV_per_atom": 61, "magnetic_order": "none"}, "notes_on_the_results": {"notes": ["The free electrons' plasma energy is 6.07 eV (6.5 at 4° from c, 6.1 along b and 5.6 nearly perpendicular to the bc plane). The plasmon is given for light polarised in the direction in which the crystal conducts best. That polarisation's ε₁ first rises through zero at 5.22 eV, but with an ε₂ of 5.3 that is too damped to count as a plasmon. That polarisation has no plasmon up to 24 eV.", "For light polarised in the direction in which the crystal conducts best, the ε₂ of the transitions between bands is already over 1 at 0.3 eV, the lowest energy that is looked at, so no onset is given.", "At 633 nm, depending on the polarisation, the reflectance runs from 62 to 67%, a contrast of 5 points.", "The absorption of a small sphere of it in water has no strong, clear peak between 0.5 and 5 eV, but rises to 71 μm² per μm³ by 5 eV. The sphere's plasmon needs ε₁ near −3.5 and a small ε₂.", "From 5.13 eV to 5.58 eV, ε₁ is negative for one polarisation and positive for another. But to count as hyperbolic it has to be larger in size than ε₂ in both, and no such range is 0.05 eV wide. Within that stretch it comes nearest at 5.40 eV, where ε is −0.26 + 5.2i along b and 0.23 + 4.7i at 25° from a."]}, "run_times": {"this_property": ["r²SCAN single point with independent-particle optics (9 atoms, 432 k-points, 108-point k-mesh for the optics, 147 bands, k·p interpolation between the k-points): 3.1 min on 4 vCPUs (Intel Xeon)."]}}